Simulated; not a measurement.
{"formula": "Ti2SnC", "space_group": "P6_3/mmc", "property": "relaxed structure and ground state", "method": {"name": "r²SCAN+D3", "program": "dft", "in_general": "The crystal is relaxed with density functional theory in a plane-wave PAW code, using r²SCAN+D3, with spin. That is r²SCAN, a meta-GGA functional, with the D3(BJ) correction for dispersion forces. DFT starts from a learned potential's guess (PET-MAD or PET-OMat) where that lies near the starting structure, and from the starting structure too where the guess goes far. A few collinear magnetic orders are tried wherever a moment survives, and the relaxation keeps the starting symmetry unless such an order lowers it. All this is at 0 K, for perfectly ordered crystals, without zero-point energy, spin–orbit coupling or a Hubbard U. D3 adds an attraction between pairs of atoms, whose strength goes by their elements and their numbers of neighbours. It is used with Becke–Johnson damping and without its three-body term. D4 has one, but its pair terms differ too, since they depend on charges and have other fitted numbers. In the binding between layers, chains or molecules, that difference outweighed the triples in about half of 38 crystals that we compared. For some elements the pairs' strength can change abruptly with the number of neighbours, which put steps of up to 75 meV per atom in the energies of their measured crystals as we scaled the cells. Such steps turned up with Cr, Mn, Fe, Co, Ni, Ge, Mo, Tc, Ru, Pd, In, Sn, W, Re, Tl and Pb, though seldom with some of them.", "caveats": ["Grey tin, the reference for Sn, really lies about 0.02 eV per atom below white tin, the metal (Mehl et al., arXiv:2010.07168), and r²SCAN makes that 0.13. So a metal's formation energy can be about 0.1 eV too high for each Sn atom, as our fit to measured intermetallics also finds, with a wide scatter. That changes its energy above competing phases only as far as elemental Sn is one of those competing phases."]}, "notes": ["Grey tin, the reference for Sn, really lies about 0.02 eV per atom below white tin, the metal (Mehl et al., arXiv:2010.07168), and r²SCAN makes that 0.13. So a metal's formation energy can be about 0.1 eV too high for each Sn atom, as our fit to measured intermetallics also finds, with a wide scatter. That changes its energy above competing phases only as far as elemental Sn is one of those competing phases.", "The dispersion term of r²SCAN+D3 can change abruptly with an atom's number of neighbours. As we scaled measured crystals' cells, this put steps of up to 6 meV per atom in the energies of some with Sn. We didn't check this crystal or its elements' references for such a step. One could make its cell and energy wrong."], "values": {"volume_Å3_per_atom": 14.63, "density_g_per_cm3": 6.43, "formation_energy_eV_per_atom": -0.83, "band_gap_eV": 0.0, "magnetic_order": "none"}, "structure": {"cell": {"a": 3.145, "c": 13.66}, "sites": [["Ti", "4f", "1/3", "2/3", 0.5813], ["Sn", "2c", "1/3", "2/3", 0.25], ["C", "2a", 0, 0, 0]], "relaxed_in": "r²SCAN+D3", "starting_structure": "a calculated one from the Materials Project", "before_relaxation": {"space_group": "P6_3/mmc", "cell": {"a": 3.17, "c": 13.695}, "sites": [["Ti", "4f", "1/3", "2/3", 0.5813], ["Sn", "2c", "1/3", "2/3", 0.25], ["C", "2a", 0, 0, 0]]}}, "notes_on_the_results": {"notes": ["Relaxed Ti₂SnC: space group P6_3/mmc, 8 atoms in the primitive cell, 14.63 Å³ per atom, 6.43 g/cm³", "Neighbours: Ti has 3 C at 2.13 Å, 9 Ti (3 at 2.87 and 6 at 3.15 Å) and 3 Sn at 2.93 Å. Sn has 6 Ti at 2.93 Å and 6 Sn at 3.15 Å [anticuboctahedron]. C has 6 Ti at 2.13 Å [CTi₆ octahedron, angles 85 to 95°].", "Formation energy: −0.830 eV per atom, from ω-Ti (space group P6/mmm; r²SCAN+D3 puts this form 22 meV per atom lower than hcp Ti), grey Sn (space group Fd-3m) and graphite (space group P6_3/mmc).", "Magnetism: no moments. No lower state came from starting with parallel spins.", "Band gap (r²SCAN+D3): none, so it is a metal. The density of states at the Fermi level, averaged over about 0.1 eV, is 0.43 per eV per atom."]}, "run_times": {"this_calculation": ["r²SCAN+D3 single point, 5 runs (8 atoms): from 6 s (363 k-points, light settings) to 11 s (1,024 k-points) on 4 vCPUs, summing to 42 s.", "r²SCAN+D3 relaxation (8 atoms, 432 k-points, 6 steps): 13 s on 4 vCPUs (Intel Xeon).", "r²SCAN+D3 relaxation (8 atoms, 1,024 k-points, 5 steps): 6 s on 16 vCPUs (AMD EPYC).", "r²SCAN+D3 single point with band energies (8 atoms, 441 k-points, bands at 164 k-points): 14 s on 4 vCPUs (Intel Xeon).", "s-dftd3, D3 dispersion energies at several volumes (8 atoms): 1 s on 4 vCPUs (Intel Xeon).", "Together these used 6.3 vCPU-minutes."]}}